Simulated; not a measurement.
{"formula": "Ge2SiS4", "space_group": "P2_1/c", "property": "Seebeck coefficient against doping and temperature", "of": {"carriers": "electrons"}, "method": {"name": "Boltzmann equation at a constant relaxation time, on HSE06's bands with spin–orbit coupling, as our own script fitted them to its levels and r²SCAN's", "program": "The DFT code and BoltzTraP2 26.3.1", "known_error": "In our only tests with gaps over 1 eV in r²SCAN, on three oxides and TiCoSb, whose gaps reach 2.2 eV, it fell short of all 14 measured coefficients, typically by a third."}, "notes": ["BoltzTraP2 interpolated the bands from 410 k-points that symmetry leaves distinct, and misses further points near the edges by about 2 meV.", "Each mass is that of one parabolic band with as many electrons and the same conductivity or Seebeck coefficient.", "The values without an axis are for grains of all orientations side by side. In so low a symmetry the axes are the conductivity's principal ones, which are found anew at each doping and temperature.", "While one sign of carrier conducts, the coefficient depends on how the relaxation time changes with energy, and not on its length. The second set of values has scattering in proportion to the density of states, which in doped crystals missed measurements by more, nearly always falling short, and sometimes had the wrong sign.", "The highest power factor is sought among the dopings of 10¹⁷ to 10²¹ per cm³ that give the coefficient the carriers' own sign, and leave the Fermi level within 0.5 eV of the gap.", "Doping only moves the Fermi level in the static crystal's bands, which is crude at 10²¹ per cm³. Phonon drag and polarons are left out, and whether the crystal can be so doped or so heated isn't calculated.", "The remaining notes are on the crystal's structure and ground state.", "The gap in r²SCAN+rVV10 is typically 20 to 30% too narrow, by our tests."], "values": {"net_doping_per_cm3": [1e+18, 1e+19, 1e+20, 1e+21], "seebeck_coefficient_microvolt_per_K": {"300 K": [-623, -425, -233, -78], "600 K": [-707, -508, -312, -126], "900 K": [-744, -546, -348, -153]}, "seebeck_coefficient_with_scattering_by_density_of_states_microvolt_per_K": {"300 K": [-561, -364, -180, -45], "600 K": [-656, -458, -263, -93], "900 K": [-706, -507, -311, -125]}, "seebeck_coefficient_by_axis_microvolt_per_K": {"best conducting": {"300 K": [-618, -420, -229, -71], "600 K": [-700, -502, -305, -120], "900 K": [-739, -541, -343, -149]}, "second": {"300 K": [-631, -433, -241, -93], "600 K": [-720, -522, -325, -138], "900 K": [-756, -558, -360, -163]}, "third": {"300 K": [-626, -428, -235, -75], "600 K": [-704, -506, -309, -122], "900 K": [-740, -541, -343, -147]}}, "conductivity_over_relaxation_time_1e18_per_ohm_m_s": {"300 K": [0.034, 0.34, 3.3, 28], "600 K": [0.029, 0.29, 2.9, 25], "900 K": [0.025, 0.25, 2.5, 22]}, "conductivity_over_relaxation_time_by_axis_1e18_per_ohm_m_s": {"best conducting": {"300 K": [0.055, 0.55, 5.3, 43], "600 K": [0.045, 0.45, 4.4, 37], "900 K": [0.037, 0.37, 3.7, 32]}, "second": {"300 K": [0.027, 0.27, 2.7, 26], "600 K": [0.025, 0.25, 2.5, 24], "900 K": [0.023, 0.23, 2.3, 21]}, "third": {"300 K": [0.02, 0.2, 2.0, 17], "600 K": [0.017, 0.17, 1.7, 15], "900 K": [0.014, 0.14, 1.4, 12]}}, "fermi_level_above_the_conduction_band_bottom_eV": {"300 K": [-0.12, -0.06, 0.01, 0.12], "600 K": [-0.3, -0.18, -0.06, 0.1], "900 K": [-0.5, -0.33, -0.14, 0.07]}, "conductivity_mass_in_electron_masses": {"300 K": [0.83, 0.83, 0.85, 0.99], "600 K": [0.97, 0.97, 0.98, 1.1], "900 K": [1.1, 1.1, 1.1, 1.3]}, "seebeck_mass_in_electron_masses": {"300 K": [2.7, 2.7, 2.7, 2.7], "600 K": [2.6, 2.6, 2.6, 2.4], "900 K": [2.3, 2.3, 2.3, 2.1]}, "highest_power_factor_over_relaxation_time_1e10_W_per_m_K2_s": {"300 K": 22, "600 K": 44, "900 K": 54}, "doping_at_that_power_factor_per_cm3": {"300 K": 3e+20, "600 K": 6e+20, "900 K": 7e+20}, "seebeck_coefficient_at_that_power_factor_microvolt_per_K": {"300 K": -144, "600 K": -170, "900 K": -182}, "gap_of_these_bands_eV": 3.03}, "structure": {"cell": {"a": 8.015, "b": 8.38, "c": 10.923, "beta": 117.37}, "sites": [["Ge", "4e", 0.0347, 0.1679, 0.2803], ["Ge", "4e", 0.4754, 0.747, 0.9026], ["Si", "4e", 0.1997, 0.7179, 0.5298], ["S", "4e", 0.0659, 0.1902, 0.6043], ["S", "4e", 0.1939, 0.6237, 0.7101], ["S", "4e", 0.2487, 0.5411, 0.4064], ["S", "4e", 0.4319, 0.6296, 0.0857]], "relaxed_in": "r²SCAN+rVV10", "starting_structure": "a guess, made by putting other elements into another crystal's structure, and relaxing or resizing it with learned potentials"}, "ground_state": {"method": "r²SCAN+rVV10", "program": "dft", "energy_above_hull_meV_per_atom": 56, "magnetic_order": "none"}, "notes_on_the_results": {"notes": ["The bands are r²SCAN's, corrected by a fit to HSE06's own levels at 34 k-points. Near the edges the fit misses a point that is left out of it by about 5 meV, on average.", "The bands have a gap of 3.03 eV, against a gap of 2.53 eV in r²SCAN with spin–orbit coupling.", "Within 0.3 eV of their bottom, the conduction bands have minima at Γ (one valley), at a point near k = (0.33, 0.42, 0.28) (2 valleys, 0.01 eV higher), at a point near k = (0.33, 0.5, 0.28) (2 valleys, 0.03 eV higher), at a point near k = (0.1, 0, 0.01) (2 valleys, 0.13 eV higher) and further off at other points. Here k is in the reciprocal axes of the conventional cell. Near the valence band's top the fit misses one of HSE06's own levels by 31 meV. Valleys with a barrier of under 15 meV between them count as one."]}, "run_times": {"this_property": ["r²SCAN single point (28 atoms, 16 k-points): 12 s on 4 vCPUs (AMD EPYC).", "r²SCAN single point (28 atoms, 60 k-points): 12 s on 16 vCPUs (AMD EPYC).", "r²SCAN single point with band energies, 3 runs (28 atoms, 16 k-points): from 14 s (bands at 34 k-points) to 20 s (bands at 50 k-points) on 16 vCPUs (AMD EPYC), summing to 51 s.", "r²SCAN+SOC single point with band energies, 11 runs (28 atoms, 16 k-points): from 16 s (bands at 4 k-points) to 1.8 min (bands at 65 k-points) on 16 vCPUs (AMD EPYC), summing to 12 min.", "Gaussian-process model of a hybrid's correction to the bands, 3 runs: 4 to 5 s each on 4 vCPUs (AMD EPYC), summing to 13 s.", "HSE06+SOC single point with band energies, 4 runs (28 atoms, 6 k-points, light settings): from 2.1 min (bands at 6 k-points) to 2.3 min (bands at 9 k-points) on 32 vCPUs (AMD EPYC), summing to 8.9 min.", "BoltzTraP2, band interpolation and Boltzmann transport (28 atoms, 25 bands, 410 irreducible k-points): 5 s on 4 vCPUs (AMD EPYC).", "BoltzTraP2, band interpolation and search for valleys (28 atoms, 25 bands, 410 irreducible k-points): 3 s on 4 vCPUs (AMD EPYC).", "Together these used 8.3 vCPU-hours."]}}